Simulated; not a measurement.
{"step": "CH3CH2CH2* → CH3CHCH2* + H*", "face": "W(110)", "about": "Part of a network of reactions for the thermal atomic layer deposition of W on itself. The slab was cut from the crystal at rev-vdW-DF2's lattice (a = 3.172 Å), and is 6.7 Å thick, with its lowest 50% of atoms held. In rev-vdW-DF2's tests of this slab with Cl, CO and an adatom, a finer k-mesh than the energies' moved an energy of adsorption by up to 0.04 eV (2.1%), a wider cell (where the site was the same) by 0.010 eV (0.5%), and more held layers by 0.02 eV (0.8%), where the percentages are of those energies' mean size.", "method": "Plane-wave PAW DFT in our DFT code. rev-vdW-DF2 made the structures and vibrations, from starts that learned potentials proposed, and r²SCAN+rVV10, optB88-vdW and RPBE are single points on those structures. optB88-vdW is close kin to rev-vdW-DF2, so their agreement shows little, and RPBE has no dispersion, so it binds large fragments too weakly. A star marks what is adsorbed. Each fragment is alone in its cell on a clean face, where a film that grows is crowded and rough. Energies are electronic, with no zero-point energy unless they say so. The slab is W64, with its lowest 32 atoms held, in a cell of 1.14 nm² by 25 Å, with a dipole correction. Its k-mesh is 3×3 for structures and 3×3 for energies, which are extrapolated from a Gaussian smearing of 0.2 eV. Each energy had a search for lower electronic states. rev-vdW-DF2's also tested for a magnet, and the other methods have spin only where it found one. Wavenumbers are with the slab held still, so by the reduced mass the stretch of a bond to one of its atoms is too low, by up to about half where that atom is much the lighter. Reactants and products are each at their lowest found, and apart, from runs that aren't among those timed here. Atoms count as bonded within 1.22 times the sum of their covalent radii plus 0.1 Å, and hollows of different stacking aren't told apart.", "search": "The learned potential PET-MAD began 18 scans and 40 guesses with the bonds half made, and refined the lowest, which it also tried at 24 other places. Another learned potential climbed from 32 copies of the lowest tops. DFT tried 3 of the lowest paths, and a lower one may exist. Moves between sites and conformers are taken to be faster than the step. One calculator jumped between all these structures, which is the likely cause of any warning on its trajectory's energy.", "known_errors": ["Against 15 barriers of small molecules on Ru, Rh, Ir and NiAl, derived from measurements (three are those of functionals that match molecular beams, one of them RPBE), the mean absolute error was 0.41 eV (46% of the mean size) in rev-vdW-DF2, 0.50 (55%) in r²SCAN+rVV10, 0.35 (39%) in optB88-vdW and 0.16 (18%) in RPBE. On average rev-vdW-DF2 put the 7 from the gas 0.56 eV (77%) too low, the 5 splittings on the surface 0.29 eV (31%) too low and the 3 recombinations 0.28 eV (22%) too high. In rev-vdW-DF2, 29 differences between them of over 0.2 eV (0.87 on average) were 58% off, and 86% had the right sign. So rev-vdW-DF2 missed our pass mark (0.2 eV and 25%, with differences under 50% off and 85% right in sign). RPBE met it. Trends between faces are barely tested. No measured case had a halogen, a precursor or a large ligand, or was on Mo or a silicide.", "A random 162 steps were searched again on PET-MAD alone, about three times as hard and from another seed. In rev-vdW-DF2 its top was over 0.1 eV lower (about 14% of a typical barrier) in 24, and that much higher in 11. Only 10 of the lower ones were converged saddles that lead to the products, and those were at most 0.5 eV lower.", "As a test of the program alone, VASP made r²SCAN+rVV10 single points on the same structures for 1099 steps of smaller fragments without spin. Its barriers differed from our DFT code's by a mean 0.004 eV (0.6% of their mean size), and by at most 0.03."], "outcome": "The top is a saddle that was converged on DFT's forces, with a negative curvature along its mode. DFT relaxations from its two sides gave the structures before and after it. Those could stop at 0.05 eV/Å, so either may be a shelf and no true minimum.", "top_above_the_reactants_eV": {"rev-vdW-DF2": 0.24, "r²SCAN+rVV10": 0.24, "optB88-vdW": 0.29, "RPBE": 0.31, "range": "0.07 eV, 26% of their mean size (0.05 eV without RPBE)"}, "reaction_energy_eV": {"rev-vdW-DF2": -0.6, "r²SCAN+rVV10": -0.73, "optB88-vdW": -0.54, "RPBE": -0.5, "range": "0.23 eV, 39% of their mean size (0.19 eV without RPBE)", "signs": "agree"}, "rates": {"about": "By transition-state theory, at kT/h over the highest in free energy of the top and the two sides, with no tunnelling, diffusion or count of equivalent paths. Where two fragments meet, a constant is per site, and is to be multiplied by both coverages. The adsorbate's atoms vibrate harmonically on a rigid slab, with imaginary modes and those under 50 cm⁻¹ raised to that, which understates the entropy of what is loosely bound.", "°C": [200, 300, 400], "forward": {"rev-vdW-DF2_zero_point_change_to_the_top_eV": -0.13, "rev-vdW-DF2_prefactor_over_the_top_at_300_°C_per_s": "6.2e+12", "log10_rate_constant_per_s": {"rev-vdW-DF2": [11.6, 11.9, 12.1], "r²SCAN+rVV10": [11.6, 11.9, 12.1], "optB88-vdW": [11.1, 11.4, 11.7], "RPBE": [10.8, 11.2, 11.5], "range": [0.8, 0.7, 0.6], "range_without_RPBE": [0.5, 0.5, 0.4]}}, "backward": {"rev-vdW-DF2_zero_point_change_to_the_top_eV": 0.02, "rev-vdW-DF2_prefactor_over_the_top_at_300_°C_per_s": "1.3e+13", "log10_rate_constant_per_s": {"rev-vdW-DF2": [3.9, 5.6, 6.7], "r²SCAN+rVV10": [2.5, 4.4, 5.8], "optB88-vdW": [4.0, 5.6, 6.8], "RPBE": [4.3, 5.9, 7.0], "range": [1.8, 1.5, 1.2], "range_without_RPBE": [1.5, 1.2, 1.0]}}}, "in_rev-vdW-DF2": {"apart": {"CH3CH2CH2*": "C to 3 W; H to 1 W (×3); C to 1 W", "CH3CHCH2*": "C to 3 W; H to 1 W (×2); C to 2 W", "H*": "H to 3 W"}, "along_the_path": {"before": {"eV_against_the_top_on_the_structures_mesh": -0.19, "parting_C4–H6_Å": 1.18, "bonded": "C to 3 W; H to 1 W (×3); C to 1 W"}, "top": {"eV_against_the_top_on_the_structures_mesh": 0.0, "parting_C4–H6_Å": 1.52, "bonded": "C to 3 W; H to 1 W (×3); C to 1 W"}, "after": {"eV_against_the_top_on_the_structures_mesh": -0.63, "parting_C4–H6_Å": 2.58, "bonded": "C to 3 W; H to 1 W (×2); C to 1 W; H to 3 W"}}, "at_the_top": {"bonds_to_the_slab_Å": {"C1–W(s)": [2.33, 2.33, 2.44], "H2–W(s)": [2.09], "H3–W(s)": [2.15], "C4–W(s)": [2.34], "H6–W(s)": [1.81]}, "own_bonds_Å": {"C1–H2": 1.15, "C1–H3": 1.14, "C1–C4": 1.5, "C4–C7": 1.52}, "bader_charge_e": -0.67, "bader_charges_e": {"C1": -0.48, "C4": -0.12, "C7": 0.03}, "work_function_eV": {"clean": 5.02, "with_it": 4.35}, "d_band_centre_of_the_bonded_atoms_when_clean_eV": 0.0, "largest_move_of_a_slab_atom_Å": 0.12, "wavenumbers_cm-1": "960i 80 126 201 219 270 359 451 474 568 680 850 987 999 1075 1104 1123 1169 1250 1303 1354 1420 1425 1773 2375 2512 2913 2969 2983 3005", "structure_Å": "C1 0.00 0.00 1.72; H2 -0.20 -1.10 2.01; H3 -0.91 0.58 2.10; C4 1.24 0.49 2.42; H5 1.77 -0.34 2.90; H6 2.50 0.73 1.60; C7 1.12 1.70 3.32; H8 2.10 2.14 3.51; H9 0.48 2.47 2.87; H10 0.68 1.40 4.29; W(s) -1.31 0.90 0.01; W(s) -0.31 -1.73 0.03; W(s) 1.47 0.84 0.12"}}, "run_times": ["a search for a fragment's poses with the learned potential PET-MAD (74 atoms): 348 s on 16 vCPUs (Intel Xeon).", "a search for a step's saddles with the learned potential PET-MAD (74 atoms): 512 s on 16 vCPUs (Intel Xeon).", "rev-vdW-DF2 search for a saddle and its ends in our DFT code, with the learned potential PET-MAD choosing the steps, 2 runs (74 atoms): 988 to 1,834 s each on 16 vCPUs (AMD EPYC, Intel Xeon).", "rev-vdW-DF2 relaxation of a slab in our DFT code (64 atoms): 78 s on 16 vCPUs (Intel Xeon).", "rev-vdW-DF2 single point on a slab in our DFT code, with a search for lower electronic states, 3 runs (64 to 74 atoms): 122 to 932 s each on 16 vCPUs (AMD EPYC, Intel Xeon).", "r²SCAN+rVV10 single point on a slab in our DFT code, with a search for lower electronic states, 2 runs (64 to 74 atoms): 151 to 177 s each on 16 vCPUs (AMD EPYC).", "optB88-vdW single point on a slab in our DFT code, with a search for lower electronic states, 2 runs (64 to 74 atoms): 45 to 212 s each on 16 vCPUs (AMD EPYC, Intel Xeon).", "RPBE single point on a slab in our DFT code, with a search for lower electronic states, 2 runs (64 to 74 atoms): 29 to 51 s each on 16 vCPUs (AMD EPYC).", "searches for saddles and their ends with a learned potential, and not DFT (74 atoms): 12 s on one shared H100.", "rev-vdW-DF2 force constants of an adsorbate by finite differences in our DFT code, 2 runs (74 atoms): 857 to 2,357 s each on 16 vCPUs (AMD EPYC, Intel Xeon)."]}